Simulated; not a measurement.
{"formula": "Sr2SnGeSe4", "space_group": "P2/m", "property": "dielectric response", "method": {"name": "r²SCAN perturbation theory for the field, and r²SCAN+rVV10 finite displacements for the vibrations, at 0 K", "program": "dft", "known_error": "In our tests against measurements, in r²SCAN, electronic permittivities of main-group and closed-shell compounds were typically 4% too high (65 crystals)."}, "notes": ["In our tests on crystals that have gaps under 1.5 eV and no Pb or Bi, the electronic permittivity was up to 40% off.", "The indices and the reflectance, at normal incidence, hold well below the gap and above the vibrations, and the polarisability is by Clausius and Mossotti's relation. A single permittivity is a mean over directions, and the single index and the reflectance follow from the mean electronic permittivity. The principal indices are listed lowest first, and the birefringence is their spread.", "Tensors have x along a and y in the plane of a and b, and a Born tensor is that of the atom at its site's listed position, with a row for each direction of the field. An element's sites are numbered in the structure's order.", "The listed frequencies are harmonic, at Γ and transverse, with each degenerate set given once, and a negative one is imaginary. Stability away from Γ wasn't calculated.", "The values leave out spin–orbit coupling.", "The remaining notes are on the crystal's structure and ground state.", "The gap in r²SCAN+rVV10 is typically 20 to 30% too narrow, by our tests."], "caution": "Some of these results are doubtful; see the notes after them.", "structure": {"cell": {"a": 7.417, "b": 4.279, "c": 7.427, "beta": 109.4}, "sites": [["Sr", "1a", 0, 0, 0], ["Sr", "1e", 0.5, 0.5, 0], ["Sn", "1f", 0, 0.5, 0.5], ["Ge", "1g", 0.5, 0, 0.5], ["Se", "2m", 0.2542, 0, 0.7387], ["Se", "2n", 0.2633, 0.5, 0.267]], "relaxed_in": "r²SCAN+rVV10", "starting_structure": "a calculated one from the Alexandria database"}, "values": {"static_permittivity": null, "electronic_permittivity": 8.71, "ionic_permittivity": null, "refractive_index": 2.95, "principal_refractive_indices": [2.738, 3.052, 3.055], "birefringence": 0.317, "reflectance_below_the_gap": 0.244, "electronic_polarisability_Å3_per_formula_unit": 38.2, "static_permittivity_tensor": null, "electronic_permittivity_tensor": [[9.33, 0, 0], [0, 9.31, 0], [0, 0, 7.5]], "born_charges_e": [{"site": "Sr1", "mean": 2.63, "tensor": [[2.37, 0, 0.04], [0, 2.2, 0], [0.04, 0, 3.32]]}, {"site": "Sr2", "mean": 2.45, "tensor": [[1.95, 0, -0.05], [0, 2.12, 0], [-0.04, 0, 3.27]]}, {"site": "Sn", "mean": 3.84, "tensor": [[4.76, 0, 0.13], [0, 4.46, 0], [0.1, 0, 2.3]]}, {"site": "Ge", "mean": 3.96, "tensor": [[4.59, 0, -0.12], [0, 4.84, 0], [-0.1, 0, 2.45]]}, {"site": "Se1", "mean": -3.2, "tensor": [[-3.43, 0, 0.02], [0, -3.33, 0], [0.07, 0, -2.84]]}, {"site": "Se2", "mean": -3.24, "tensor": [[-3.41, 0, -0.02], [0, -3.48, 0], [-0.07, 0, -2.83]]}], "infrared_active_frequencies_cm-1": [-66, -52, 32, 56, 62, 62, 92, 112, 115, 120, 137, 145, 146, 160, 168], "permittivity_that_each_adds": null, "other_optical_frequencies_cm-1": [108, 112, 133, 134, 141, 157], "highest_polar_longitudinal_frequency_cm-1": 200}, "ground_state": {"method": "r²SCAN+rVV10", "program": "dft", "energy_above_hull_meV_per_atom": 126, "magnetic_order": "none"}, "notes_on_the_results": {"notes": ["The least direct gap is only 1.23 eV in r²SCAN+rVV10, whose gaps are usually too narrow, so the electronic permittivity and the figures that grow with it may be too large. In our tests r²SCAN's ε∞ was 7% above measurement in GaAs, but 29% in Cu₂O, whose band edge has d states.", "The static permittivity is too unsure to count as a result. A vibration at Γ is imaginary, at 66i cm⁻¹, so in r²SCAN+rVV10 the crystal would distort, unless zero-point motion or heat holds it. The ions' response holds only at a minimum. Moving the atoms along the vibration at 66i cm⁻¹ would lower the space group to P2. From the electrons and the real vibrations alone, the static permittivity would be 31.6 along b, and from 18.1 to 107 in the plane of a and c, with a mean of 52.3. That leaves out a polar vibration that came out imaginary or at zero, so a real crystal's value may be far higher for a field along that vibration's dipole.", "The lowest optical vibration's kinetic energy is 75% Ge and 22% Se, and the highest one's 69% Sr, 16% Ge and 11% Sn.", "By site, the lowest vibration's kinetic energy is 75% Ge and 21% Se2.", "The structure's symmetry forbids piezoelectricity."]}, "run_times": {"this_property": ["r²SCAN+rVV10 finite-difference Γ-point phonons with their ground state (8 atoms, 120 k-points): 1.7 min on 16 vCPUs (Intel Xeon).", "r²SCAN DFPT permittivity and Born charges with their ground state (8 atoms, 120 k-points, 539-point k-mesh for the density and further k-points of its own for the field's response): 2.5 min on 16 vCPUs (Intel Xeon).", "Together these used 69 vCPU-minutes."]}}